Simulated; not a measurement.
{"formula": "Al9Si2O16(BO3)", "space_group": "Cm", "property": "band gap", "method": {"name": "HSE06, without phonons or spin–orbit coupling, but for the values that name the coupling", "program": "dft"}, "notes": ["Coordinates of k are in the reciprocal axes of the conventional cell."], "structure": {"cell": {"a": 14.981, "b": 5.745, "c": 7.605, "beta": 92.49}, "sites": [["Al", "2a", 0, 0, 0], ["Al", "2a", 0.0448, 0, 0.6464], ["Al", "2a", 0.1971, 0, 0.9845], ["Al", "2a", 0.309, 0, 0.4632], ["Al", "2a", 0.5414, 0, 0.643], ["Al", "4b", 0.1243, 0.2432, 0.3139], ["Al", "4b", 0.3637, 0.2472, 0.7969], ["Si", "2a", 0.4507, 0, 0.1424], ["Si", "2a", 0.6962, 0, 0.9706], ["B", "2a", 0.7701, 0, 0.5111], ["O", "2a", 0.0599, 0, 0.2047], ["O", "2a", 0.0966, 0, 0.8592], ["O", "2a", 0.197, 0, 0.3887], ["O", "2a", 0.2909, 0, 0.8582], ["O", "2a", 0.3799, 0, 0.2914], ["O", "2a", 0.4264, 0, 0.6912], ["O", "2a", 0.5539, 0, 0.2223], ["O", "2a", 0.6158, 0, 0.8258], ["O", "2a", 0.696, 0, 0.4016], ["O", "2a", 0.7934, 0, 0.8804], ["O", "2a", 0.9412, 0, 0.7556], ["O", "4b", 0.0603, 0.2471, 0.5225], ["O", "4b", 0.1942, 0.269, 0.0966], ["O", "4b", 0.308, 0.2905, 0.5681], ["O", "4b", 0.4374, 0.23, 0.0128]], "relaxed_in": "r²SCAN", "starting_structure": "a calculated one from the Materials Project"}, "values": {"band_gap_eV": 6.8, "gap_type": "indirect", "valence_top_at": "zone-boundary point k = (0.5, 0.5, 0)", "conduction_bottom_at": "Γ", "least_direct_gap_eV": 6.92, "least_direct_gap_at": "Γ", "band_gap_with_spin_orbit_eV": 6.8}, "ground_state": {"method": "r²SCAN", "program": "dft", "energy_above_hull_meV_per_atom": 12, "band_gap_eV": 5.67, "magnetic_order": "none"}, "notes_on_the_results": {"notes": ["Spin–orbit coupling doesn't change the gap in r²SCAN on this structure, and so is taken not to change HSE06's."], "on_the_method": {"known_error": "In our tests on 19 crystals other than halides to which it gave over 6 eV, HSE06 missed the measured gap, mostly an edge of absorption, by 0.65 eV on average, and was usually too narrow."}}, "run_times": {"this_property": ["HSE06 single point with band energies (31 atoms, 30 k-points, bands at 4 k-points): 49 s on 16 vCPUs (AMD EPYC).", "r²SCAN+SOC single point with band energies (31 atoms, 36 k-points, with a search for the band edges over many further k-points): 85 s on 16 vCPUs (AMD EPYC).", "Together these used 36 vCPU-minutes.", "Of these, the runs added for a study of the band edges with spin–orbit coupling (methods run: r²SCAN+SOC) used 23 vCPU-minutes.", "A calculation may also rest on runs that weren't added for it."]}}